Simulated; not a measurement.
{"formula": "SiC2N6H12F6", "space_group": "C2/m", "property": "spin–orbit splittings at the band edges", "method": {"name": "r²SCAN with spin–orbit coupling", "program": "dft", "known_error": "In our tests on 11 semiconductors with no atom heavier than tellurium, r²SCAN's split-off energies were typically 5% under the measured ones (in Carrier and Wei, arXiv:cond-mat/0403409), while its gaps are usually too narrow, and its spin splittings have had only one test against measurement (Sakano et al., arXiv:1205.3005)."}, "notes": ["The bands, and so the gap, were made self-consistent with spin–orbit coupling, with no atom moved.", "The crystal has an inversion, which with time reversal keeps every level twofold, so no band's spins are split.", "The remaining notes are on the crystal's structure and ground state.", "In a crystal of molecules, the gap in r²SCAN+rVV10 was typically 35 to 45% narrower than by G₀W₀ in our tests."], "values": {"r²SCAN_gap_without_the_coupling_eV": 5.75, "r²SCAN_gap_with_the_coupling_eV": 5.75, "valence_top_at": "Γ", "conduction_bottom_at": "Γ", "valence_spin_splitting_meV": 0, "valence_spin_splitting_coefficient_α_eV_Å": 0, "conduction_spin_splitting_meV": 0, "conduction_spin_splitting_coefficient_α_eV_Å": 0}, "structure": {"cell": {"a": 12.541, "b": 7.257, "c": 5.814, "beta": 114.97}, "sites": [["Si", "2a", 0, 0, 0], ["C", "4i", 0.2771, 0, 0.7273], ["N", "4i", 0.3817, 0, 0.7185], ["N", "8j", 0.2243, 0.1587, 0.7276], ["H", "8j", 0.0735, 0.3799, 0.2566], ["H", "8j", 0.1466, 0.159, 0.7421], ["H", "8j", 0.232, 0.2208, 0.2527], ["F", "4i", 0.1481, 0, 0.1678], ["F", "8j", 0.0131, 0.1656, 0.8073]], "relaxed_in": "r²SCAN+rVV10", "starting_structure": "a measured one from the Crystallography Open Database"}, "ground_state": {"method": "r²SCAN+rVV10", "program": "dft", "energy_above_hull_meV_per_atom": 0, "magnetic_order": "none"}, "notes_on_the_results": {"notes": ["Without the coupling, neither edge is a threefold level that lies clear of the other bands, so no split-off energy is given.", "The remaining notes are on the crystal's structure and ground state.", "Its volume ends 6% smaller than in the measured structure from which it began. The calculation leaves out thermal and zero-point expansion."]}, "run_times": {"this_property": ["r²SCAN single point (27 atoms, 48 k-points): 9 s on 4 vCPUs (AMD EPYC).", "r²SCAN single point (27 atoms, 150 k-points): 8 s on 16 vCPUs (AMD EPYC).", "r²SCAN single point with band energies (27 atoms, 48 k-points, bands at 73 k-points): 8 s on 16 vCPUs (AMD EPYC).", "r²SCAN single point with band energies (27 atoms, 48 k-points, bands at 12 k-points): 9 s on 4 vCPUs (AMD EPYC).", "r²SCAN+SOC single point with band energies (27 atoms, 48 k-points, with a search for the band edges over many further k-points): 13 s on 16 vCPUs (AMD EPYC).", "Together these used 8.9 vCPU-minutes."]}}